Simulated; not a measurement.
{"formula": "SrCaPt2Ga4", "space_group": "Amm2", "property": "plasma frequency and Fermi velocity", "method": {"name": "r²SCAN", "program": "The DFT code and BoltzTraP2 26.3.1", "known_error": "In our tests on 28 metals, its plasma frequencies missed the measured ones by 13% in the median and were mostly too high, most of all in the magnets Fe and FeSn, at 1.7 and 2.6 times the measured."}, "notes": ["BoltzTraP2 interpolated the bands from 505 irreducible k-points. The sums over the Fermi surface are at 300 K, without spin–orbit coupling. The plasma frequency is Drude's, unscreened. All electrons are taken to have one mean free path λ, which isn't calculated. Correlations that make electrons heavier are left out."], "structure": {"cell": {"a": 7.225, "b": 4.207, "c": 10.801}, "sites": [["Sr", "2a", 0, 0, 0], ["Ca", "2b", 0.5, 0, 0.1205], ["Pt", "2a", 0, 0, 0.2772], ["Pt", "2b", 0.5, 0, 0.8439], ["Ga", "4c", 0.1975, 0, 0.7185], ["Ga", "4c", 0.3098, 0, 0.3984]], "relaxed_in": "r²SCAN", "starting_structure": "a calculated one from the Open Quantum Materials Database"}, "values": {"plasma_frequency_eV": 4.43, "rms_fermi_velocity_1e5_m_per_s": 6.28, "resistivity_times_mean_free_path_1e-16_ohm_m2": 16.5, "lowest_plasma_frequency_eV": 3.68, "highest_plasma_frequency_eV": 5.16, "resistivity_times_mean_free_path_along_best_axis_1e-16_ohm_m2": 12.4, "resistivity_times_mean_free_path_along_worst_axis_1e-16_ohm_m2": 22.5}, "ground_state": {"method": "r²SCAN", "program": "dft", "energy_above_hull_meV_per_atom": 29, "magnetic_order": "none"}, "notes_on_the_results": {"notes": ["The plasma frequency is 5.16 eV along b, 4.32 along a and 3.68 along c, with a root mean square of 4.43. On their own k-mesh, these sums have 0.39 states per eV and atom at the Fermi level.", "The resistivity times λ is 12.4 × 10⁻¹⁶ Ω m² along b, 17.7 along a and 22.5 along c, with a harmonic mean of 16.5."]}, "run_times": {"this_property": ["r²SCAN single point with band energies (8 atoms, 300 k-points, bands at 102 k-points): 40 s on 4 vCPUs (AMD EPYC).", "r²SCAN single point with band energies, 4 runs (8 atoms, 300 k-points): from 18 s (bands at 228 k-points) to 26 s (bands at 320 k-points) on 16 vCPUs (AMD EPYC), summing to 83 s.", "BoltzTraP2, band interpolation and Boltzmann transport, 3 runs (8 atoms, 5 bands): from 8 s (102 irreducible k-points) to 12 s (228 irreducible k-points) on 4 vCPUs (AMD EPYC), summing to 28 s.", "Together these used 27 vCPU-minutes."]}}